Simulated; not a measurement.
{"formula": "Ba2CaMgAl2F14", "space_group": "C2/c", "property": "spin–orbit splittings at the band edges", "method": {"name": "r²SCAN with spin–orbit coupling", "program": "dft", "known_error": "In our tests on 11 semiconductors with no atom heavier than tellurium, r²SCAN's split-off energies were typically 5% under the measured ones (in Carrier and Wei, arXiv:cond-mat/0403409), while its gaps are usually too narrow, and its spin splittings have had only one test against measurement (Sakano et al., arXiv:1205.3005)."}, "notes": ["The bands, and so the gap, were made self-consistent with spin–orbit coupling, with no atom moved.", "The crystal has an inversion, which with time reversal keeps every level twofold, so no band's spins are split.", "The remaining notes are on the crystal's structure and ground state.", "The gap of a halide in r²SCAN is typically 25 to 35% too narrow, by our tests."], "structure": {"cell": {"a": 13.57, "b": 5.198, "c": 14.58, "beta": 92.08}, "sites": [["Ba", "8f", 0.192, 0.4618, 0.1179], ["Ca", "4e", 0, 0.938, 0.25], ["Mg", "4a", 0, 0, 0], ["Al", "8f", 0.116, 0.4949, 0.3785], ["F", "8f", 0.0072, 0.4403, 0.6592], ["F", "8f", 0.0663, 0.0522, 0.1192], ["F", "8f", 0.0783, 0.3124, 0.4765], ["F", "8f", 0.1124, 0.2114, 0.9492], ["F", "8f", 0.1271, 0.218, 0.3063], ["F", "8f", 0.1587, 0.3017, 0.7847], ["F", "8f", 0.2406, 0.459, 0.422]], "relaxed_in": "r²SCAN", "starting_structure": "a measured one from the Crystallography Open Database"}, "values": {"r²SCAN_gap_without_the_coupling_eV": 8.43, "r²SCAN_gap_with_the_coupling_eV": 8.43, "valence_top_at": "Γ", "conduction_bottom_at": "Γ", "valence_spin_splitting_meV": 0, "valence_spin_splitting_coefficient_α_eV_Å": 0, "conduction_spin_splitting_meV": 0, "conduction_spin_splitting_coefficient_α_eV_Å": 0}, "ground_state": {"method": "r²SCAN", "program": "dft", "energy_above_hull_meV_per_atom": 0, "magnetic_order": "none"}, "notes_on_the_results": {"notes": ["Without the coupling, neither edge is a threefold level that lies clear of the other bands, so no split-off energy is given."]}, "run_times": {"this_property": ["r²SCAN+SOC single point with band energies (40 atoms, 24 k-points, with a search for the band edges over many further k-points): 39 s on 16 vCPUs (AMD EPYC)."]}}